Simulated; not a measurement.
{"formula": "Sr3PbTe4", "space_group": "Pmmm", "property": "relaxed structure and formation energy", "method": {"name": "r²SCAN+rVV10", "program": "dft"}, "notes": ["A learned potential took the relaxation's first steps, and DFT finished it. No distortion of lower symmetry was looked for, except any that an order of spins or orbitals brings, so the crystal may be unstable against one.", "The values with spin–orbit coupling rest on a further run, with no atom moved. All the others leave it out. In our tests on four compounds of Pb, formation energies lay 0.12 eV per atom below measured enthalpies on average without the coupling, and 0.03 below with it.", "The hull is built from a list of measured and predicted phases of these elements, in the same method. Most of those were relaxed by a learned potential and then loosely by DFT, which in a few left the potential's cell as it was.", "Without spin–orbit coupling, which lowers free atoms of Tl, Pb, Bi and Po, the cohesive energy is too high.", "A label such as Sr1 counts that element's sites, in the structure's order.", "The formation energy is relative to fcc Sr (ferromagnetic in r²SCAN+rVV10, unlike the real metal; the moments lower that metal by about 8 meV per Sr atom), fcc Pb and trigonal Te.", "Our list of phases has no other structure of this formula, so none was compared.", "Without spin–orbit coupling, the gap in r²SCAN+rVV10 of a compound of Pb, Bi or Po can be far wider than the real one, as it is in PbTe and Bi₂Te₃.", "With spin–orbit coupling a gap in r²SCAN+rVV10 is usually too narrow, so it needn't be nearer the real one than the gap without."], "values": {"formation_energy_eV_per_atom": -1.641, "energy_above_hull_meV_per_atom": 12, "cohesive_energy_eV_per_atom": 4.01, "band_gap_eV": 1.96, "gap_is_direct": true, "least_direct_gap_eV": 1.96, "density_g_per_cm3": 5.59, "volume_Å3_per_atom": 36.42, "magnetic_order": "none", "formation_energy_with_spin_orbit_eV_per_atom": -1.608, "band_gap_with_spin_orbit_eV": 1.49, "least_direct_gap_with_spin_orbit_eV": 1.6, "dimensions_of_bonding": 3, "is_polar": false, "nearest_neighbours_Å": {"Pb–Te": 3.29, "Sr–Te": 3.31}, "neighbours": {"Sr1": "6 Te (2 at 3.31 and 4 at 3.34 Å) [SrTe₆ octahedron]", "Sr2": "6 Te (4 at 3.31 and 2 at 3.33 Å) [SrTe₆ octahedron]", "Pb": "6 Te (4 at 3.29 and 2 at 3.31 Å) [PbTe₆ octahedron]", "Te1": "6 Sr (2 at 3.31 and 4 at 3.33 Å)", "Te2": "4 Sr at 3.31 Å and 2 Pb at 3.31 Å", "Te3": "2 Pb at 3.29 Å and 4 Sr (2 at 3.31 and 2 at 3.34 Å)"}, "lowest_mixture_of_other_formulas": [{"formula": "SrTe", "space_group": "Fm-3m", "share_of_atoms": 0.75, "formation_energy_eV_per_atom": -2.04, "structure_is_from": "the Materials Project"}, {"formula": "PbTe", "space_group": "Fm-3m", "share_of_atoms": 0.25, "formation_energy_eV_per_atom": -0.489, "structure_is_from": "the Materials Project"}], "energy_above_that_mixture_meV_per_atom": 12}, "structure": {"cell": {"a": 4.687, "b": 6.623, "c": 9.388}, "sites": [["Sr", "1a", 0, 0, 0], ["Sr", "2t", 0.5, 0.5, 0.2515], ["Pb", "1c", 0, 0, 0.5], ["Te", "1e", 0, 0.5, 0], ["Te", "1g", 0, 0.5, 0.5], ["Te", "2s", 0.5, 0, 0.2538]], "relaxed_in": "r²SCAN+rVV10", "before_relaxation": {"source": "a guess, made by putting other elements into another crystal's structure, and relaxing or resizing it with learned potentials", "space_group": "Pmmm", "cell": {"a": 4.702, "b": 6.646, "c": 9.413}, "sites": [["Sr", "1a", 0, 0, 0], ["Sr", "2t", 0.5, 0.5, 0.2517], ["Pb", "1c", 0, 0, 0.5], ["Te", "1e", 0, 0.5, 0], ["Te", "1g", 0, 0.5, 0.5], ["Te", "2s", 0.5, 0, 0.2544]]}}, "notes_on_the_results": {"notes": ["Through its 6 Te, Sr1 shares edges with 10 Sr and 2 Pb, and corners with 2 Sr (Sr–Te–Sr 180°) and 4 Pb. Through its 6 Te, Sr2 shares edges with 8 Sr and 4 Pb, and corners with 6 Sr (Sr–Te–Sr 179 to 180°). Through its 6 Te, Pb shares edges with 10 Sr and 2 Pb, and corners with 4 Sr and 2 Pb (Pb–Te–Pb 180°).", "The relaxed crystal is itself among the listed phases, one built by analogy with a form of Sr₃PbS₄.", "No moments survive from a start with parallel spins.", "The band gap is direct, at the zone-boundary point k = (0.5, 0.5, 0). Here k is in the reciprocal axes of the conventional cell."], "on_the_method": {"known_error": "On compounds with a large volume per atom in our tests, it missed measured formation enthalpies by 0.06 eV per atom and volumes by 1.7% on average. Its competing phases and elements may have used any of our builds. Put on one zero, their energies agreed within 0.13 meV per atom in nine of ten, but about one magnetic run in fifty ended in another state."}}, "run_times": {"relaxation_and_ground_state": ["The learned potential PET-MAD, first guess at the structure, which DFT may not use (8 atoms): 10 s on 4 vCPUs (AMD EPYC).", "r²SCAN+rVV10 single point, 2 runs (8 atoms): 9 s (24 k-points) and 17 s (36 k-points, spin-polarised) on 4 vCPUs (Intel Xeon).", "r²SCAN+rVV10 relaxation (8 atoms, 36 k-points, 5 steps): 21 s on 4 vCPUs (Intel Xeon).", "r²SCAN+rVV10 relaxation (8 atoms, 120 k-points, 3 steps): 14 s on 16 vCPUs (Intel Xeon).", "r²SCAN+rVV10 single point with band energies (8 atoms, 36 k-points, bands at 69 k-points): 11 s on 16 vCPUs (Intel Xeon).", "r²SCAN+rVV10 single point with band energies, 5 runs (8 atoms, 36 k-points): from 6 s (bands at 18 k-points) to 23 s (bands at 44 k-points) on 4 vCPUs, summing to 58 s.", "r²SCAN+rVV10+SOC single point with band energies, 2 runs (8 atoms, 24 k-points): 8 s (bands at 11 k-points) and 12 s (with a search for the band edges over many further k-points) on 16 vCPUs (Intel Xeon).", "Together these used 20 vCPU-minutes."]}}